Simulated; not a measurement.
{"formula": "ScNiPdGa", "space_group": "F-43m", "property": "orbital make-up of the electronic states", "method": {"name": "r²SCAN, with Löwdin's projections of the states", "program": "our DFT code", "known_error": "In our tests on 61 crystals, our DFT code and VASP agreed within 0.05 eV on a centre and 1 point on a share nine times in ten, but another choice of orbitals often changes a share by 10 to 60% of itself, and typically moves a centre by 0.1 eV, or by 0.3 for an early metal's d and 0.7 for a metal's p."}, "notes": ["Our DFT code projects the states on free atoms' orbitals, made orthogonal by Löwdin's method, and our own script averages over energy, so counts and shares are approximate.", "A shell's centre is the mean energy of the middle 80% of its filled states, over all its element's atoms, and its marks are the means around their 10% and 90% points. Its count includes its share of the bonds, so a formally empty shell has one too.", "Energies are from the Fermi level, and states are counted down to −12 eV, or −17 for Sc 3d, Ga 4s and Ga 4p. A shell may have gaps between its marks, so its centre is a mean and needn't be a level. Weight in a distant band can pull a mark far out, and the centre too.", "Densities of states are of both spins, and are converged to about 5%, except beside narrow peaks and in dips. Those at the Fermi level are averaged over about 0.1 eV, so beside a steep edge they take in its tail.", "The rest of the states lies in shells that aren't named, such as most elements' outer s, or in no orbital, as between the atoms. Most metals' empty p shells aren't projected on, so their neighbours' counts and shares take in part of that weight.", "The d shell of Sc is wide enough to take in part of the neighbours' states, so its weight in the filled states and at the Fermi level can be too high."], "structure": {"cell": {"a": 6.179}, "sites": [["Sc", "4a", 0, 0, 0], ["Ni", "4c", 0.25, 0.25, 0.25], ["Pd", "4d", 0.75, 0.75, 0.75], ["Ga", "4b", 0.5, 0.5, 0.5]], "relaxed_in": "r²SCAN", "starting_structure": "a calculated one from the Open Quantum Materials Database"}, "values": {"filled_shells": {"Sc 3d": {"electrons_per_atom": 1.9, "centre_eV": -2.65, "lower_mark_eV": -5.8, "upper_mark_eV": -0.4}, "Ni 3d": {"electrons_per_atom": 8.9, "centre_eV": -1.81, "lower_mark_eV": -2.9, "upper_mark_eV": -0.9}, "Pd 4d": {"electrons_per_atom": 9.2, "centre_eV": -3.85, "lower_mark_eV": -5.0, "upper_mark_eV": -2.2}, "Ga 4s": {"electrons_per_atom": 1.2, "centre_eV": -7.11, "lower_mark_eV": -8.6, "upper_mark_eV": -2.3}, "Ga 4p": {"electrons_per_atom": 2.6, "centre_eV": -3.17, "lower_mark_eV": -5.4, "upper_mark_eV": -0.5}}, "states_at_the_fermi_level_per_eV_per_atom": 0.52, "mean_states_per_eV_per_atom_in_ranges_from_the_fermi_level": {"−1.5 to 0 eV": 0.62, "−0.3 to 0 eV": 0.6, "0 to 0.3 eV": 0.49, "0 to 1.5 eV": 0.42}, "shares_at_the_fermi_level_percent": {"Ni 3d": 30, "Sc 3d": 24, "Ga 4p": 22, "Pd 4d": 12, "Ga 4s": 2, "the rest": 10}, "states_at_the_fermi_level_per_eV_per_atom_of_its_element": {"Sc 3d": 0.51, "Ni 3d": 0.62, "Pd 4d": 0.25, "Ga 4s": 0.047, "Ga 4p": 0.47}}, "ground_state": {"method": "r²SCAN", "program": "our DFT code", "energy_above_hull_meV_per_atom": 49, "magnetic_order": "none"}, "notes_on_the_results": {"notes": ["Within 1.5 eV of the Fermi level the density of states, per eV and atom and averaged over about 0.1 eV, is highest (1.68) at the lower end of that range. Within 1.5 eV of the Fermi level it is lowest (0.14) at −0.85 eV."]}, "run_times": {"this_property": ["Our DFT code, r²SCAN single point with density of states (4 atoms, 10×10×10 k-mesh, 18×18×18 k-mesh for the density of states): 19 s on 4 vCPUs (AMD EPYC)."]}}